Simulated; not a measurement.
{"formula": "ScZrAu2", "space_group": "P4/mmm", "property": "electric field gradients and quadrupole couplings", "method": {"name": "r²SCAN", "program": "dft", "known_error": "These runs use the DFT code's usual PAW data, as the ground state did."}, "notes": ["The gradients are for atoms at rest. Vzz is the tensor's principal value of largest size. A coupling is the size of eQVzz/h, for the isotope's tabulated quadrupole moment Q (Stone, IAEA, INDC(NDS)-0833, 2021).", "Spin–orbit coupling is left out, which can move the gradients at and beside Au. In our tests it moved some heavy elements' by next to nothing, and Bi's in Bi₂Se₃ by over half.", "The gradients are those of the magnetic state, whose order, uneven filling of the orbitals or slight distortion can give a site a gradient or an asymmetry that the structure's symmetry forbids. Where it makes a site's atoms differ, the largest is given. An NQR line leaves out the hyperfine field of that order, which would split it."], "caution": "Some of these results are doubtful; see the notes after them.", "values": {"sites": {"Sc": {"Vzz_1e21_V_per_m2": 1.19, "asymmetry": 0.0, "isotope": "45Sc", "quadrupole_coupling_size_MHz": 6.32, "highest_NQR_line_MHz": 1.35}, "Zr": {"Vzz_1e21_V_per_m2": -3.42, "asymmetry": 0.0, "isotope": "91Zr", "quadrupole_coupling_size_MHz": 14.6, "highest_NQR_line_MHz": 4.37}, "Au": {"Vzz_1e21_V_per_m2": 5.76, "asymmetry": 0.68, "Vzz_axis": "at right angles to c", "isotope": "197Au", "quadrupole_coupling_size_MHz": 76.1, "highest_NQR_line_MHz": 40.9}}}, "structure": {"cell": {"a": 4.863, "c": 3.334}, "sites": [["Sc", "1a", 0, 0, 0], ["Zr", "1c", 0.5, 0.5, 0], ["Au", "2e", 0, 0.5, 0.5]], "relaxed_in": "r²SCAN", "starting_structure": "a calculated one from the Alexandria database"}, "ground_state": {"method": "r²SCAN", "program": "dft", "energy_above_hull_meV_per_atom": 68, "magnetic_order": "antiferromagnetic"}, "notes_on_the_results": {"notes": ["By Löwdin's projections in the DFT code, Au's d orbitals hold 9.57 electrons, and dxy + dx²−y² − (dxz + dyz)/2 − dz² is −0.01, with z along the axis of Vzz. These counts move charge from anions to cations, so they compare only between sites with like neighbours, and to about 0.03 electron. A positive imbalance makes Vzz more positive, but uneven p orbitals, which aren't counted, often outweigh it.", "The gradient at Au is less sure than the known error says. Those of linear gold(I) were 11 to 38% too small, and those of square-planar gold(III) up to 1.9 mm/s off, most of all where the measured one is near zero.", "At Sc and Zr, a coarser mesh of k-points may change the gradient by up to a quarter, or by 0.04 × 10²¹ V/m² where it is small.", "The remaining notes are on the crystal's structure and ground state.", "Another structure of this formula, one built by analogy with a form of ScZrSi₂, in space group Amm2, lies 56 meV per atom below the crystal.", "DFT often gives a metal weak moments that the real one lacks, so this one's may not be real."]}, "run_times": {"this_property": ["r²SCAN single point with electric field gradients (8 atoms, 2,448 k-points, spin-polarised): 57 s on 16 vCPUs (Intel Xeon).", "r²SCAN single point with electric field gradients on a coarser k-mesh as a check (8 atoms, 1,176 k-points, spin-polarised): 4.5 min on 4 vCPUs (Intel Xeon).", "r²SCAN single point (8 atoms, 1,300 k-points, spin-polarised): 38 s on 16 vCPUs (Intel Xeon).", "Together these used 43 vCPU-minutes."]}}